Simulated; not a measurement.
{"formula": "Rb2DyAcSe4", "space_group": "P2/m", "property": "relaxed structure and formation energy", "method": {"name": "r²SCAN+rVV10", "program": "our DFT code", "known_error": "On compounds with a large volume per atom in our tests, it missed measured formation enthalpies by 0.06 eV per atom and volumes by 1.7% on average."}, "notes": ["A learned potential took the relaxation's first steps, and DFT finished it. No distortion of lower symmetry was looked for, except any that an order of spins or orbitals brings, so the crystal may be unstable against one.", "The hull is built from a list of measured and predicted phases of these elements, in the same method. Most of those were relaxed by a learned potential and then loosely by DFT, which in a few left the potential's cell as it was.", "A label such as Rb1 counts that element's sites, in the structure's order.", "The formation energy is relative to bcc Rb, hcp Dy (taken without spin, though weak 5d moments would lower that metal by about 20 meV per atom in r²SCAN with 4f frozen), fcc Ac and trigonal Se.", "Our list of phases has no other structure of this formula, so none was compared.", "Dy is calculated as trivalent, with its 4f electrons held in the core, so their moment and levels are left out. Its PAW file is pslibrary's, regenerated with an added f projector that was set by agreement with VASP.", "Holding 4f in the core leaves false steps in formation energy from one lanthanide to the next. The energy above the hull mostly cancels these steps. A frozen 4f shell overstates the lanthanides' contraction. In our r²SCAN tests against measured cells, insulators' volumes were typically 2% too large with Pr or Nd and 1 to 2% too small with Dy to Tm, against 0.5% too large with Y, La or Lu.", "Actinium has no stable isotope, so this crystal is radioactive.", "The gap in r²SCAN+rVV10 is usually too narrow, but the 4f levels that are left out, above all Pr's and Tb's, can really lie inside a wide gap, and make the real one narrower still."], "values": {"formation_energy_eV_per_atom": -2.042, "energy_above_hull_meV_per_atom": 24, "band_gap_eV": 2.45, "gap_is_direct": false, "least_direct_gap_eV": 2.47, "density_g_per_cm3": 5.51, "volume_Å3_per_atom": 32.98, "magnetic_order_without_4f_moments": "none", "dimensions_of_bonding": 3, "is_polar": false, "nearest_neighbours_Å": {"Dy–Se": 2.9, "Ac–Se": 3.08, "Rb–Se": 3.38}, "neighbours": {"Rb1": "6 Se at 3.38 Å [RbSe₆ octahedron, angles 76 to 104°]", "Rb2": "6 Se (4 at 3.52 and 2 at 3.54 Å) [RbSe₆ octahedron, angles 77 to 103°]", "Dy": "6 Se (2 at 2.90 and 4 at 2.93 Å) [DySe₆ octahedron, angles 83 to 97°]", "Ac": "6 Se (4 at 3.08 and 2 at 3.09 Å) [AcSe₆ octahedron, angles 83 to 97°]", "Se1": "2 Dy at 2.93 Å, 1 Ac at 3.09 Å and 3 Rb (1 at 3.38 and 2 at 3.52 Å)", "Se2": "1 Dy at 2.90 Å, 2 Ac at 3.08 Å and 3 Rb (2 at 3.38 and 1 at 3.54 Å)"}, "lowest_mixture_of_other_formulas": [{"formula": "RbAcSe2", "space_group": "R-3m", "share_of_atoms": 0.5, "formation_energy_eV_per_atom": -2.092, "structure_is_by_analogy": true}, {"formula": "RbDySe2", "space_group": "R-3m", "share_of_atoms": 0.5, "formation_energy_eV_per_atom": -2.041, "structure_is_by_analogy": true}], "energy_above_that_mixture_meV_per_atom": 24}, "structure": {"cell": {"a": 7.612, "b": 4.382, "c": 8.302, "beta": 107.65}, "sites": [["Rb", "1a", 0, 0, 0], ["Rb", "1e", 0.5, 0.5, 0], ["Dy", "1f", 0, 0.5, 0.5], ["Ac", "1g", 0.5, 0, 0.5], ["Se", "2m", 0.2164, 0, 0.6994], ["Se", "2n", 0.2452, 0.5, 0.2927]], "relaxed_in": "r²SCAN+rVV10", "before_relaxation": {"source": "a calculated one from the Alexandria database", "space_group": "P2/m", "cell": {"a": 7.678, "b": 4.426, "c": 8.428, "beta": 107.56}, "sites": [["Rb", "1a", 0, 0, 0], ["Rb", "1e", 0.5, 0.5, 0], ["Dy", "1f", 0, 0.5, 0.5], ["Ac", "1g", 0.5, 0, 0.5], ["Se", "2m", 0.2164, 0, 0.6971], ["Se", "2n", 0.2473, 0.5, 0.2956]]}}, "notes_on_the_results": {"notes": ["Through its 6 Se, Dy shares edges with 2 Dy and 4 Ac. Through its 6 Se, Ac shares edges with 4 Dy and 2 Ac. That count leaves out Rb.", "No moments survive from a start with parallel spins.", "The band gap is indirect, from Γ to the zone-boundary point k = (0.5, 0.5, −0.5). The least direct gap lies at Γ. Here k is in the reciprocal axes of the conventional cell.", "A further run with spin–orbit coupling gave no result, since in it the electrons did not reach self-consistency."]}, "run_times": {"relaxation_and_ground_state": ["The learned potential PET-OMat, first guess at the structure, which DFT may not use (8 atoms): 12 s on 4 vCPUs (AMD EPYC).", "Our DFT code, r²SCAN+rVV10 single point, 2 runs (8 atoms): 19 s (144 k-points) and 25 s (36 k-points, spin-polarised) on 4 vCPUs (AMD EPYC).", "Our DFT code, r²SCAN+rVV10 relaxation (8 atoms, 36 k-points, 6 steps): 53 s on 4 vCPUs (AMD EPYC).", "Our DFT code, r²SCAN+rVV10 single point with band energies (8 atoms, 36 k-points, bands at 96 k-points): 7 s on 16 vCPUs (AMD EPYC).", "Our DFT code, r²SCAN+rVV10 single point with band energies (8 atoms, 36 k-points, bands at 21 k-points): 15 s on 4 vCPUs (AMD EPYC)."]}}